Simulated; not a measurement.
{"material": "amorphous Hf₇₄Y₁₅Si₁₁ oxide", "nominal_atomic_percent": {"Hf": 25.3, "O": 65.81, "Si": 3.76, "Y": 5.13}, "how_its_cells_were_made": "The learned potential PET-MAD-S 1.6 cooled 6 melts of about 100 atoms (starting temperature 4300 to 4500 K) at 95 to 99 K/ps, with its pressure corrected to DFT's, to 45% of their starting temperature, and then to 300 K in a few ps. VASP, in r²SCAN+rVV10 without spin, then relaxed each glass's atoms and volume at 0 K. Springs kept the hot anions from pairing. So fast a quench leaves more disorder than a real glass has, and the composition may really crystallise or unmix.", "cell": "Number 3 of 6. One cell's values scatter about the glass's.", "atoms_in_the_cell": {"Hf": 25, "O": 65, "Si": 3, "Y": 6}, "structure": {"method": "A learned potential's quench, last relaxed in r²SCAN+rVV10 by our DFT code.", "cubic_cell_side_angstrom": 10.785, "positions_angstrom": {"Hf": [[6.2, 10.03, 4.89], [10.63, 4.4, 3.88], [8.64, 4.96, 6.46], [7.13, 6.76, 1.41], [1.64, 9.22, 1.02], [8.77, 9.83, 2.32], [5.64, 4.15, 7.45], [0.73, 0.57, 9.21], [5.56, 5.78, 4.77], [8.29, 4.77, 9.7], [6.69, 9.98, 10.42], [4.55, 2.43, 4.96], [0.97, 2.56, 6.23], [8.4, 1.78, 8.41], [5.45, 1.21, 2.02], [9.75, 8.27, 10.08], [2.24, 2.12, 1.02], [4.24, 4.47, 10.62], [0.95, 8.92, 6.59], [4.34, 7.83, 0.15], [0.64, 4.02, 9.15], [4.06, 8.22, 3.31], [9.73, 2.67, 1.19], [2.07, 0.48, 4.04], [8.67, 9.77, 7.41]], "O": [[1.92, 9.6, 4.98], [6.84, 2.66, 2.04], [1.38, 10.74, 7.44], [0.4, 2.05, 10.68], [10.48, 8.52, 8.27], [2.77, 1.69, 5.59], [8.07, 10.11, 4.22], [6.72, 10.36, 1.86], [3.37, 6.08, 0.82], [6.32, 7.87, 10.68], [0.4, 6.12, 2.95], [8.43, 2.8, 10.33], [6.86, 4.38, 5.67], [5.02, 9.37, 9.31], [6.48, 5.44, 9.0], [2.23, 3.88, 10.52], [7.91, 8.71, 8.94], [1.27, 6.06, 9.43], [2.46, 8.36, 10.04], [0.87, 3.38, 2.11], [5.29, 2.07, 6.83], [5.09, 4.01, 3.49], [6.1, 4.84, 0.88], [9.85, 3.36, 5.66], [3.71, 6.52, 4.35], [9.4, 0.94, 2.24], [3.69, 9.25, 1.39], [0.34, 1.32, 4.65], [5.14, 6.17, 6.74], [5.36, 0.74, 0.1], [7.9, 6.8, 6.69], [2.61, 1.0, 10.03], [10.38, 8.73, 3.3], [0.3, 7.66, 0.73], [8.47, 0.93, 6.57], [7.66, 3.58, 7.89], [3.65, 1.58, 3.09], [1.62, 0.29, 2.0], [4.23, 4.22, 5.81], [4.34, 10.02, 4.1], [9.71, 5.0, 8.3], [10.2, 4.51, 0.09], [6.16, 1.25, 4.25], [5.25, 7.32, 2.02], [0.95, 7.23, 5.19], [6.73, 9.43, 6.67], [3.96, 6.51, 9.2], [1.77, 4.06, 7.49], [4.16, 2.87, 1.02], [7.07, 5.41, 3.07], [2.27, 7.53, 7.45], [6.91, 0.6, 8.9], [9.51, 0.16, 8.87], [9.82, 9.13, 5.93], [8.11, 7.88, 2.59], [9.16, 3.41, 3.0], [6.03, 7.92, 4.49], [8.6, 9.53, 0.37], [0.31, 9.95, 10.55], [4.63, 3.34, 9.01], [1.49, 4.07, 4.94], [2.03, 8.05, 2.77], [10.74, 2.32, 8.12], [9.43, 5.76, 4.8], [8.56, 6.54, 10.7]], "Si": [[2.42, 7.1, 9.0], [6.29, 4.14, 2.39], [0.71, 7.6, 3.62]], "Y": [[1.2, 5.64, 0.98], [8.53, 7.76, 4.77], [6.16, 7.55, 8.13], [8.81, 1.61, 4.44], [4.59, 1.01, 8.84], [2.55, 5.69, 6.04]]}}, "density": {"method": "The volume that VASP's r²SCAN+rVV10 gave after the learned potential's quench.", "known_error": "It was 4% from the measured density (root mean square) in 45 oxide glasses and dense films.", "g_per_cm3": 8.1}, "thermal_conductivity": {"method": "Calculated by the harmonic theory of Allen and Feldman, in r²SCAN+rVV10 without spin, by our plane-wave PAW DFT code. That relaxed the cell's atoms again at its volume, to 0.003 eV/Å, and found its force constants by perturbation theory, at 500 eV and Γ. They were interpolated to 4×4×4 wavevectors, with the long-ranged forces of the Born charges. A mode's diffusivity sums its couplings to the others by the heat flux, and we gave that sum's delta function a Gaussian's standard deviation of 1.1 meV, which is four spacings of the lower half of the modes. The modes have Bose–Einstein statistics, and the structure is frozen at every temperature. Anharmonicity, the long free paths of sound waves, any electrons' heat and a film's interfaces are left out.", "known_error": "It usually reads low, and it failed its check on films. For about 55 bulk oxide glasses at room temperature, it gave a median 0.8 of the measured value, and 0.65 to 1.1 for eight in ten. About a quarter of those were measured as diffusivities, which we multiplied by our own heat capacities. For 19 oxide and nitride films the median was 0.8 too, but that range was 0.5 to 1.6, and it predicted the changes between one laboratory's films no better than assuming none. In–Zn and In–Ga–Zn oxides read 0.45 to 0.75, and no oxide of Hf or Zr could be checked. Other temperatures are nearly unchecked, and the cold values can be much lower still, as Si₃N₄'s was at 100 K.", "cautions": ["Some of these results are doubtful; see the notes after them."], "at_300_k_w_per_m_k": 0.782, "along_x_y_and_z_at_300_k_w_per_m_k": [0.736, 0.752, 0.86], "by_temperature_w_per_m_k": {"100 K": 0.388, "150 K": 0.535, "200 K": 0.646, "250 K": 0.726, "300 K": 0.782, "400 K": 0.854, "500 K": 0.893, "600 K": 0.917}, "notes_on_the_results": {"cautions": ["In this cell, some interpolated modes away from Γ are imaginary, and are left out."]}}, "dielectric_response": {"method": "Perturbation theory in r²SCAN+rVV10 by our DFT code, on a shifted 2×2×2 mesh, with the ions' part from the harmonic modes at Γ. One soft mode can dominate that part in a cell.", "known_error": "These weren't themselves checked against measurements. In 356 oxide cells both constants were a median 2% above those of a method in VASP, whose static constant erred by about 25% against measured oxides. That one was 1.6 to 1.8 times too high for five of nine films with much La or Zr, and only 0.4 to 0.6 of the four highest measured constants, those of Nb₂O₅, SrTa₂O₆, LaLuO₃ and a bismuth borate.", "electronic_dielectric_constant": 4.09, "static_dielectric_constant": 17.1, "mean_born_charges_e": {"Hf": 4.84, "O": -2.39, "Si": 3.51, "Y": 3.98}}, "run_times": ["r²SCAN+rVV10 relaxation, perturbation theory with a field and Allen–Feldman sums in our DFT code (99 atoms): 707 s on 16 vCPUs (AMD EPYC)."]}